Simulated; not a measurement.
{"formula": "CsAuCl3", "space_group": "I4/mmm", "property": "relaxed structure and ground state", "method": {"name": "optB88-vdW", "program": "VASP 6.6.1", "in_general": "The crystal is relaxed with density functional theory in VASP, a plane-wave PAW code, using optB88-vdW, a nonlocal van der Waals functional, with spin. DFT starts from a learned potential's guess (PET-MAD or PET-OMat) where that lies near the starting structure, and from the starting structure too where the guess goes far. A few collinear magnetic orders are tried wherever a moment survives, and the relaxation keeps the starting symmetry unless such an order lowers it. All this is at 0 K, for perfectly ordered crystals, without zero-point energy, spin–orbit coupling or a Hubbard U. VASP gives the energies, forces and stresses, and our own optimiser moves the atoms and the cell, with the stress corrected for the finite cutoff."}, "structure": {"cell": {"a": 7.412, "c": 10.885}, "sites": [["Cs", "4d", 0, 0.5, 0.25], ["Au", "2a", 0, 0, 0], ["Au", "2b", 0, 0, 0.5], ["Cl", "4e", 0, 0, 0.2146], ["Cl", "8h", 0.2738, 0.2738, 0]], "relaxed_in": "optB88-vdW", "starting_structure": "a measured one from the Crystallography Open Database", "before_relaxation": {"space_group": "I4/mmm", "cell": {"a": 7.49, "c": 10.87}, "sites": [["Cs", "4d", 0, 0.5, 0.25], ["Au", "2a", 0, 0, 0], ["Au", "2b", 0, 0, 0.5], ["Cl", "4e", 0, 0, 0.212], ["Cl", "8h", 0.272, 0.272, 0]]}}, "values": {"volume_Å3_per_atom": 29.9, "density_g_per_cm3": 4.85, "formation_energy_eV_per_atom": -1.285, "band_gap_eV": 0.45, "least_direct_gap_eV": 0.49, "magnetic_order": "none"}, "measured": ["Measured at an unlisted temperature: a = 7.490 Å and c = 10.870 Å (Elliott and Pauling, Journal of the American Chemical Society, 1938; COD 1010201). Cells that old were often given in kX units, and so may be 0.2% too short. The relaxed volume is 1.9% smaller. In the measured cell, the relaxed fractional coordinates put every atom within 0.03 Å of its measured place."], "notes_on_the_results": {"notes": ["Relaxed CsAuCl₃: space group I4/mmm, 10 atoms in the primitive cell, 29.90 Å³ per atom, 4.85 g/cm³", "Neighbours: Cs has 12 Cl (4 at 3.73 and 8 at 3.79 Å) [CsCl₁₂ cuboctahedron]. Au1 has 6 Cl (2 at 2.34 and 4 at 2.87 Å, the nearest two 180° apart). Au2 has 6 Cl (4 at 2.37 and 2 at 3.11 Å) [AuCl₄ square]. Cl1 has 2 Au at 2.34 and 3.11 Å (180° apart) and 4 Cs at 3.73 Å. Cl2 has 2 Au at 2.37 and 2.87 Å (180° apart) and 4 Cs at 3.79 Å.", "Formation energy: −1.285 eV per atom, from bcc Cs (space group Im-3m), fcc Au (space group Fm-3m) and Cl₂ molecules.", "Magnetism: no moments survive from a start with parallel spins.", "Band gap (optB88-vdW): 0.45 eV, indirect, from a point near k = (0.4, 0, 0) to a point near k = (0.49, 0, 0). At their nearest, the two edges' k-points lie 0.08 Å⁻¹ apart. The least direct gap is 0.49 eV, at a point near k = (0.47, 0, 0). Here k is in the reciprocal axes of the conventional cell."]}, "run_times": {"this_calculation": ["VASP, optB88-vdW single point, 3 runs (10 atoms): from 35 s (16 k-points, spin-polarised, light settings) to 77 s (4×4×4 k-mesh) on 16 vCPUs (AMD EPYC), summing to 2.8 min.", "The learned potential PET-OMat, finite-difference Hessian to precondition DFT's relaxation (10 atoms): 12 s on 4 vCPUs (Intel Xeon).", "VASP, optB88-vdW relaxation (10 atoms, 3×3×3 k-mesh, 4 steps): 2.5 min on 16 vCPUs (AMD EPYC).", "VASP, optB88-vdW single point with band energies (10 atoms, 75 k-points, bands at 83 k-points): 2.6 min on 16 vCPUs (AMD EPYC).", "Together these used 2.1 vCPU-hours."]}}